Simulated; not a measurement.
{"material": "rutile TiO₂ with 2 In for Ti and 1 O vacancy in 8 formula units, in the lowest arrangement found, stress-free", "wanted": "its energy against competing phases", "series": ["rutile TiO₂ with 2 M for Ti and 1 O vacancy in 8 formula units, in the lowest arrangement found, stress-free: M changes", "rutile TiO₂ with n times 2 In for Ti and 1 O vacancy, in the lowest arrangement found, stress-free: the share changes", "rutile TiO₂ with 2 In for Ti in 8 formula units, made neutral, in the lowest arrangement found, stress-free: what makes it neutral changes"], "method": "Plane-wave PAW DFT in VASP 6.6.1 (a patched build, r10 and r13), at 0 K and without spin, in a neutral periodic cell, Ti₆In₂O₁₅. It has a cutoff of 600 eV, mostly the GW potentials, a correction for Pulay stress, and 16 k-points, moved a quarter of a step off Γ. The learned potential PET-MAD relaxed all 16 distinct arrangements of the added and missing atoms. It then searched for distortions from 190 shaken starts, and PBEsol relaxed its lowest minimum. The arrangements had two searches, of which the second and longer favoured symmetric ones, and replaced the first only if PBEsol put it 3 meV per formula unit lower. As the cell repeats, its added In atoms form endless sheets of sites under 4.7 Å apart. Each functional relaxed the atoms and the lattice itself, and went on downhill wherever a vibration at Γ was unstable, alone or with a strain, whose stiffness was taken from the learned potential. So only distortions with this cell's period were tried. Each other phase has its own search and relaxations, in a cell and on a k-mesh of its own. The α-PbO₂-type and brookite cells had no test of their vibrations in DFT. For the brookite cell, each functional relaxed PBEsol's lowest form and at least one other, which PBEsol put within 20 meV per formula unit of its lowest, or within 5 meV for each 1% less volume, and which was over 2% denser or the first search's lowest. Each kept its own lowest that was still that phase. In r²SCAN+rVV10 and the LDA the kept form came from a start that PBEsol had put higher. The other functionals then relaxed each such form too, and took it if it was lower and still that phase. PBEsol had put another form of the anatase cell, with 5.4% less volume, within 17 meV per formula unit of its own, so r²SCAN+rVV10 and the LDA then relaxed it too. Since the functionals then had different forms of the anatase cell, PBEsol relaxed another functional's form too. That gave no minimum of this phase over 0.5 meV per formula unit below the one that each functional already had, which may be such a form itself. Each functional's values are for the lowest minimum of this phase that it reached, to within 0.5 meV per formula unit, and any force constants that it takes from PBEsol are for PBEsol's own relaxation of that form or of its start. HSE06's energies are for the r²SCAN+rVV10 structures, as PBEsol's on a fine k-mesh plus the hybrid's change from it on a coarse one. For the anatase and brookite cells it has the lower of two: on the form that r²SCAN+rVV10 kept, and on that functional's relaxation of the one that PBEsol had chosen.", "definitions": "A formula unit is that of the undoped host, TiO₂, with its share of any added or missing atoms. Energies have no zero-point or thermal part, and no surfaces. A cell's framework is the bonds of the cations on Ti's sites, up to 1.3 times each one's mean length. The cell counts as its phase while it keeps most of the ideal framework's bonds, gains few others, and keeps roughly its shape, so it may be tilted, distorted, or rebuilt around a dopant. Coordinations are Hoppe's effective ones.", "known_errors": ["Against measurements, where the first method is judged by marks that were set beforehand.", "The enthalpy from undoped rutile to anatase, brookite and α-PbO₂-type TiO₂, in r²SCAN+rVV10, PBEsol, the LDA and HSE06: 3 changes are off by 169%, 287%, 240% and 305% of their mean size (mark 50%); the sign is right in 0, 0, 0 and 0 of 3 (mark 100%). That misses.", "Every method here puts undoped anatase, brookite and α-PbO₂-type TiO₂ below rutile, though all three are measured to lie above it.", "In four cases, finer k-meshes moved these energies by up to 1.5 meV per formula unit (6% of that difference), and HSE06's by up to 4 meV (1% of that one).", "A doped cell is one arrangement, and not an average over them. So the arrangement, and the cell's shape, can decide the sign of a change, and of a trend with the share.", "The learned potential slightly favours polar forms. Of the first 135 cells that were searched again from another seed, two ended lower, by 1 and 4 meV per formula unit. "], "doubts": ["Some of these results are doubtful; see the notes after them."], "the anatase phase's energy over the rutile one's, in meV per formula unit": {"r²SCAN+rVV10": -7.2, "PBEsol": -12.6, "LDA": -5.5, "HSE06": 10.0, "methods_agree_on_the_sign": "no"}, "the α-PbO₂-type phase's energy over the rutile one's, in meV per formula unit": {"r²SCAN+rVV10": 5.4, "PBEsol": 22.2, "LDA": -2.7, "HSE06": 55.0, "methods_agree_on_the_sign": "no"}, "the brookite phase's energy over the rutile one's, in meV per formula unit": {"r²SCAN+rVV10": 32.1, "PBEsol": -7.9, "LDA": 7.8, "HSE06": -46.5, "methods_agree_on_the_sign": "no"}, "changes": {"from": "rutile TiO₂, stress-free", "the anatase phase's energy over the rutile one's, in meV per formula unit": {"r²SCAN+rVV10": -2.9, "PBEsol": 50.2, "LDA": 29.1, "HSE06": 101.3, "methods_agree_on_the_sign": "no"}, "the α-PbO₂-type phase's energy over the rutile one's, in meV per formula unit": {"r²SCAN+rVV10": 32.0, "PBEsol": 44.6, "LDA": 25.8, "HSE06": 61.2, "methods_agree_on_the_sign": "yes"}, "the brookite phase's energy over the rutile one's, in meV per formula unit": {"r²SCAN+rVV10": 47.8, "PBEsol": 33.4, "LDA": 39.2, "HSE06": -5.7, "methods_agree_on_the_sign": "no"}}, "each_phase_in_r²SCAN+rVV10": {"rutile": {"space_group": "Imm2", "a_b_c_A": [4.675, 4.675, 3.084], "volume_per_formula_unit_A3": 33.63, "mean_bond_A_and_coordination": {"Ti": [1.912, 5.1], "In": [2.152, 6.0]}, "framework's_bonds": {"ideal": 45, "lost": 0, "new": 0}, "largest_shift_from_an_ideal_site_A": 0.43, "HSE06_gap_eV": 3.92}, "anatase": {"space_group": "P1", "a_b_c_A": [3.439, 3.592, 10.663], "volume_per_formula_unit_A3": 32.59, "mean_bond_A_and_coordination": {"In": [2.157, 5.8], "Ti": [1.911, 5.0]}, "framework's_bonds": {"ideal": 45, "lost": 4, "new": 5}, "largest_shift_from_an_ideal_site_A": 1.65, "HSE06_gap_eV": 4.28}, "α-PbO₂-type": {"space_group": "P1", "a_b_c_A": [4.7, 5.391, 5.026], "volume_per_formula_unit_A3": 31.68, "mean_bond_A_and_coordination": {"Ti": [1.924, 5.2], "In": [2.196, 6.3]}, "framework's_bonds": {"ideal": 45, "lost": 0, "new": 3}, "largest_shift_from_an_ideal_site_A": 0.85, "HSE06_gap_eV": 4.32}, "brookite": {"space_group": "P1", "a_b_c_A": [9.482, 5.546, 5.216], "volume_per_formula_unit_A3": 34.28, "mean_bond_A_and_coordination": {"Ti": [1.932, 5.5], "In": [2.1, 4.9]}, "framework's_bonds": {"ideal": 45, "lost": 0, "new": 0}, "largest_shift_from_an_ideal_site_A": 0.46, "HSE06_gap_eV": 4.23}}, "notes_on_the_results": {"doubts": ["The anatase cell ends in another form in PBEsol than in r²SCAN+rVV10 and the LDA, so their values are for different structures, in which some distances differ by about 1.8 Å or more, even at one volume.", "From some starts the learned potential relaxed the anatase cell into another structure, which it put about 73 meV per formula unit lower, so that cell is probably only metastable.", "The anatase cell may be better seen as another phase, since in PBEsol 2 of its Ti's octahedra have twisted into trigonal prisms.", "The anatase cell is partly rebuilt, since in r²SCAN+rVV10 its framework has 5 bonds that the ideal phase lacks.", "The anatase cell is partly rebuilt, since in PBEsol its framework has 2 bonds that the ideal phase lacks.", "The anatase cell is partly rebuilt, since in the LDA its framework has 6 bonds that the ideal phase lacks.", "The anatase cell is at the edge of what counts as that phase, since in the LDA its bonds or its shape have changed by more than the search itself allowed.", "The α-PbO₂-type cell is partly rebuilt, since its framework has 3 bonds that the ideal phase lacks.", "The brookite cell ends in another form in PBEsol than in r²SCAN+rVV10 and the LDA, so their values are for different structures, in which some distances differ by about 1.5 Å or more, even at one volume.", "The functionals end in different forms of the brookite cell, whose framework's bonds number 45 in r²SCAN+rVV10, 42 in PBEsol and 45 in the LDA.", "HSE06's energy for the anatase cell isn't for the form that r²SCAN+rVV10 kept, but for another of that functional's relaxed forms, which HSE06 puts 4 meV per formula unit lower.", "HSE06's energy for the brookite cell isn't for the form that r²SCAN+rVV10 kept, but for another of that functional's relaxed forms, which HSE06 puts 56 meV per formula unit lower."]}, "run_times": ["a search with the learned potential PET-MAD, 4 runs (23 atoms): 64 to 370 s each on 16 vCPUs (AMD EPYC, Intel Xeon).", "a search with the learned potential PET-MAD, 4 runs (23 atoms): 179 to 265 s each on 32 vCPUs (AMD EPYC).", "PBEsol relaxation in VASP, 19 runs (23 atoms): 55 to 555 s each on 16 vCPUs (AMD EPYC, Intel Xeon).", "PBEsol forces on displaced atoms in VASP, 14 runs (23 atoms): 852 to 1,585 s each on 16 vCPUs (AMD EPYC, Intel Xeon).", "r²SCAN+rVV10 relaxation in VASP, 13 runs (23 atoms): 318 to 1,334 s each on 16 vCPUs (AMD EPYC, Intel Xeon).", "PBEsol permittivity and Born charges by perturbation theory in VASP, 4 runs (23 atoms): 686 to 1,655 s each on 16 vCPUs (AMD EPYC, Intel Xeon).", "r²SCAN+rVV10 forces on displaced atoms in VASP, 20 runs (23 atoms): 601 to 1,571 s each on 16 vCPUs (AMD EPYC, Intel Xeon).", "LDA relaxation in VASP, 11 runs (23 atoms): 66 to 346 s each on 16 vCPUs (AMD EPYC, Intel Xeon).", "LDA forces on displaced atoms in VASP, 9 runs (23 atoms): 148 to 1,549 s each on 16 vCPUs (AMD EPYC, Intel Xeon).", "r²SCAN+rVV10 relaxation under constant forces in VASP, 2 runs (23 atoms): 996 to 1,214 s each on 16 vCPUs (AMD EPYC).", "r²SCAN+rVV10 levels on a fine mesh in VASP (23 atoms): 716 s on 16 vCPUs (AMD EPYC).", "PBEsol relaxation under constant forces in VASP, 2 runs (23 atoms): 240 to 388 s each on 16 vCPUs (AMD EPYC).", "PBEsol levels on a fine mesh in VASP, 7 runs (23 atoms): 208 to 346 s each on 16 vCPUs (AMD EPYC, Intel Xeon).", "LDA permittivity and Born charges by perturbation theory in VASP (23 atoms): 1,800 s on 16 vCPUs (AMD EPYC).", "LDA relaxation under constant forces in VASP, 2 runs (23 atoms): 195 to 339 s each on 16 vCPUs (AMD EPYC, Intel Xeon).", "LDA levels on a fine mesh in VASP (23 atoms): 237 s on 16 vCPUs (Intel Xeon).", "HSE06 single point in VASP, 6 runs (23 atoms): 575 to 756 s each on 32 vCPUs (AMD EPYC).", "dielectric-dependent hybrid single point in VASP (23 atoms): 570 s on 32 vCPUs (AMD EPYC).", "a relaxation with the learned potential PET-MAD (23 atoms): 48 s on 8 vCPUs (Intel Xeon)."]}